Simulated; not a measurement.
{"formula": "HfTiMn2Ir2Al2", "space_group": "P-4m2", "property": "a calculation that gave no result", "of": {"calculation": "magnetocrystalline anisotropy", "settings": {"functional": "r2SCAN", "self-consistent": false}}, "method": {"name": "magnetocrystalline anisotropy, for the crystal as relaxed in r²SCAN", "program": "dft"}, "notes": ["The remaining notes are on the crystal's structure and ground state.", "r²SCAN can choose the wrong magnetic order, or give one to a crystal that really has none."], "caution": "The crystal's structure or ground state is in some doubt; see the notes after the results.", "structure": {"cell": {"a": 4.355, "c": 6.382}, "sites": [["Hf", "1a", 0, 0, 0], ["Ti", "1c", 0.5, 0.5, 0.5], ["Mn", "2g", 0, 0.5, 0.2628], ["Ir", "2g", 0, 0.5, 0.7405], ["Al", "1b", 0.5, 0.5, 0], ["Al", "1d", 0, 0, 0.5]], "relaxed_in": "r²SCAN", "starting_structure": "a calculated one from the Open Quantum Materials Database"}, "ground_state": {"method": "r²SCAN", "program": "dft", "energy_above_hull_meV_per_atom": 26, "magnetic_order": "antiferromagnetic"}, "notes_on_the_results": {"notes": ["The anisotropy is not settled, since the spins' response to spin–orbit coupling comes out unstable. An unstable response may be the method's fault, or the calculated collinear order may be no minimum.", "The remaining notes are on the crystal's structure and ground state.", "In its magnetic order, a distortion strains the crystal by up to 2.7%, which is averaged out in the structure that is given.", "The ground state's band edges weren't searched for again with spin–orbit coupling, so its gap with that may be too wide.", "Calculated moments can open a gap as narrow as this crystal's in one that is really a metal, as r²SCAN's do in TaSe₂, though a real gap may also be wider."]}, "run_times": {"this_calculation": ["r²SCAN single point with force-theorem magnetic anisotropy, stopped by an error, 3 runs (32 atoms, 54 k-points, spin-polarised): 3.9 to 6.7 min each on 16 vCPUs (AMD EPYC), summing to 14 min."]}}